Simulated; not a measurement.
{"formula": "LiAcAsH", "space_group": "P4/nmm", "property": "refractive index and optical absorption", "method": {"name": "r²SCAN by independent particles, moved to HSE06's gap, without excitons, local fields, phonons or spin–orbit coupling", "program": "dft", "known_error": "In our tests on 54 crystals with direct gaps over 1.2 eV, it missed the refractive index measured below the gap by 3% on average, while Abbe numbers were about a quarter too high, and absorption near the edge was often only half the measured."}, "caution": "Some of these results are doubtful; see the notes after them.", "structure": {"origin_choice": 2, "cell": {"a": 4.25, "c": 8.583}, "sites": [["Li", "2a", 0.75, 0.25, 0], ["Ac", "2c", 0.25, 0.25, 0.3295], ["As", "2c", 0.25, 0.25, 0.8144], ["H", "2b", 0.75, 0.25, 0.5]], "relaxed_in": "r²SCAN", "starting_structure": "a calculated one from the Alexandria database"}, "values": {"refractive_index_at_long_wavelengths": 3.09, "electronic_permittivity": 9.54, "refractive_index_at_589_nm": 4.03, "refractive_index_at_589_nm_by_polarisation": {"across c": 3.72, "along c": 4.6}, "birefringence_at_long_wavelengths": 0.031, "birefringence_at_589_nm": 0.883, "abbe_number": null, "onset_of_direct_absorption_at_1_per_μm_eV": 1.32, "onset_above_band_gap_eV": 0.35, "onset_of_direct_absorption_at_10_per_μm_eV": 2.14, "direct_absorption_at_589_nm_per_μm": 6.1, "efficiency_of_an_ideal_solar_cell_0.5_μm_thick_by_direct_absorption_percent": 21.1}, "ground_state": {"method": "r²SCAN", "program": "dft", "energy_above_hull_meV_per_atom": 0, "magnetic_order": "none"}, "notes_on_the_results": {"notes": ["Every transition is moved up by 0.13 eV, which makes the least direct gap 1.03 eV, as in HSE06. The band gap in HSE06 is 0.97 eV, and without phonons nothing is absorbed between the two.", "The transition across r²SCAN's least direct gap, at Z, is forbidden or nearly so: its Kane energy 2|p|²/m is under 0.01 eV. The first transition at that point whose mean Kane energy is 1 eV or more lies 1.24 eV higher.", "Some polarisation reaches 1 per μm at 1.31 eV, and at 1.80 eV all of them do, a spread of 0.49 eV. By axis, it is first reached at 1.31 eV across c and 1.80 eV along c.", "Up to 8 eV, the mean ε₂, smoothed by 0.1 eV, has peaks of 1.2 at 1.5 eV, 12 at 3.3 eV and 11 at 5.1 eV.", "Light of 589 nm lies above the direct gap, so the index there is the real part of a complex one, which we haven't tested and which can change fast with the wavelength. The mean index rises by 0.2733 from 656 to 486 nm, for an Abbe number of 11.1, which doesn't count, since the crystal absorbs at or near those wavelengths.", "Sunlight (AM1.5G) offers 50.0 mA/cm² above the band gap of 0.97 eV, of which a film 500 nm thick on a mirror, with no reflection at its front, absorbs 34.3 by direct transitions. With only the radiative loss of a perfect absorber with that gap, a film's efficiency would be 21.1%.", "The onsets share the error of HSE06's gap. In our tests on 27 semiconductors to which it gave under 1 eV, HSE06 missed the measured gap by 0.2 eV on average.", "The remaining notes are on the crystal's structure and ground state.", "At its size, the gap in r²SCAN is typically 20 to 40% too narrow, by our tests, and can be under half the real one."]}, "run_times": {"this_property": ["HSE06 single point with band energies (8 atoms, 128 k-points, bands at 2 k-points): 19 s on 16 vCPUs (AMD EPYC).", "r²SCAN single point with independent-particle optics, 2 runs (8 atoms, 196 k-points): 12 s (1 k-point for the optics, 36 empty bands) and 2.5 min (55 empty bands, k·p interpolation between the k-points) on 4 vCPUs.", "Together these used 16 vCPU-minutes."]}}